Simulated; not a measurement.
{"formula": "Mg2Pd5Si3", "space_group": "Cmc2_1", "property": "plasma frequency and Fermi velocity", "method": {"name": "r²SCAN", "program": "The DFT code and BoltzTraP2 26.3.1", "known_error": "In our tests on 28 metals, its plasma frequencies missed the measured ones by 13% in the median and were mostly too high, most of all in the magnets Fe and FeSn, at 1.7 and 2.6 times the measured."}, "notes": ["BoltzTraP2 interpolated the bands from 330 irreducible k-points. The sums over the Fermi surface are at 300 K, without spin–orbit coupling. The plasma frequency is Drude's, unscreened. All electrons are taken to have one mean free path λ, which isn't calculated. Correlations that make electrons heavier are left out."], "values": {"plasma_frequency_eV": 3.85, "rms_fermi_velocity_1e5_m_per_s": 5.4, "resistivity_times_mean_free_path_1e-16_ohm_m2": 19.5, "lowest_plasma_frequency_eV": 2.76, "highest_plasma_frequency_eV": 4.9, "resistivity_times_mean_free_path_along_best_axis_1e-16_ohm_m2": 12.9, "resistivity_times_mean_free_path_along_worst_axis_1e-16_ohm_m2": 36.8}, "structure": {"cell": {"a": 4.007, "b": 23.095, "c": 6.557}, "sites": [["Mg", "4a", 0, 0.0207, 0], ["Mg", "4a", 0, 0.3194, 0.1281], ["Pd", "4a", 0, 0.0985, 0.6232], ["Pd", "4a", 0, 0.2044, 0.9257], ["Pd", "4a", 0, 0.2111, 0.3565], ["Pd", "4a", 0, 0.3823, 0.4952], ["Pd", "4a", 0, 0.4472, 0.8487], ["Si", "4a", 0, 0.1135, 0.244], ["Si", "4a", 0, 0.2768, 0.6445], ["Si", "4a", 0, 0.4538, 0.217]], "relaxed_in": "r²SCAN", "starting_structure": "a calculated one from the Alexandria database"}, "ground_state": {"method": "r²SCAN", "program": "dft", "energy_above_hull_meV_per_atom": 36, "magnetic_order": "none"}, "notes_on_the_results": {"notes": ["The plasma frequency is 4.90 eV along a, 3.59 along c and 2.76 along b, with a root mean square of 3.85. On their own k-mesh, these sums have 0.30 states per eV and atom at the Fermi level.", "The resistivity times λ is 12.9 × 10⁻¹⁶ Ω m² along a, 20.4 along c and 36.8 along b, with a harmonic mean of 19.5."]}, "run_times": {"this_property": ["r²SCAN single point with band energies, 5 runs (20 atoms, 144 k-points): from 18 s (bands at 62 k-points) to 81 s (bands at 320 k-points) on 16 vCPUs, summing to 4.2 min.", "BoltzTraP2, band interpolation and Boltzmann transport, 3 runs (20 atoms, 9 bands): from 4 s (62 irreducible k-points) to 5 s (330 irreducible k-points) on 4 vCPUs (Intel Xeon), summing to 13 s.", "Together these used 68 vCPU-minutes."]}}